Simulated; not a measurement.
{"formula": "Bi2FeIrO8", "space_group": "Cmmm", "property": "relaxed structure and formation energy", "method": {"name": "r²SCAN+U (U = 2.5 eV on Fe)", "program": "dft", "known_error": "On oxides and halides with a U in our tests, it missed measured formation enthalpies by 0.03 eV per atom and volumes by 1% on average. Its competing phases and elements may have used one too. Put on one zero, their energies agreed within 0.13 meV per atom in nine of ten, but about one magnetic run in fifty ended in another state."}, "notes": ["A learned potential took the relaxation's first steps, and DFT finished it. No distortion of lower symmetry was looked for, except any that an order of spins or orbitals brings, so the crystal may be unstable against one.", "The hull is built from a list of measured and predicted phases of these elements, in the same method. Most of those were relaxed by a learned potential and then loosely by DFT, which in a few left the potential's cell as it was.", "The energies of the metals with a U, and of O₂, F₂ and Cl₂, each have a shift that is fitted to measured formation enthalpies.", "The states at the Fermi level are averaged over about 0.1 eV.", "A label such as O1 counts that element's sites, in the structure's order.", "The formation energy is relative to rhombohedral Bi, Fe's fitted energy, fcc Ir and O₂'s fitted energy.", "Our list of phases has no other structure of this formula, so none was compared.", "The calculation leaves out spin–orbit coupling, which is strong on Ir, and can change or remove the moments, and with them the order and any gap.", "r²SCAN+U can choose the wrong magnetic order, or give one to a crystal that really has none."], "caution": "Some of these results are doubtful; see the notes after them.", "structure": {"cell": {"a": 6.749, "b": 6.798, "c": 6.649}, "sites": [["Bi", "4k", 0, 0, 0.2471], ["Fe", "2b", 0.5, 0, 0], ["Ir", "2c", 0.5, 0, 0.5], ["O", "4g", 0.2073, 0, 0], ["O", "4h", 0.217, 0, 0.5], ["O", "8n", 0, 0.3224, 0.2558]], "relaxed_in": "r²SCAN+U (U = 2.5 eV on Fe)", "before_relaxation": {"source": "a calculated one from the Alexandria database", "space_group": "P2/m", "cell": {"a": 4.878, "b": 6.689, "c": 4.905, "beta": 90.71}, "sites": [["Bi", "2i", 0, 0.2475, 0], ["Fe", "1g", 0.5, 0, 0.5], ["Ir", "1h", 0.5, 0.5, 0.5], ["O", "2m", 0.2215, 0, 0.1994], ["O", "2n", 0.2486, 0.5, 0.1973], ["O", "4o", 0.3082, 0.2584, 0.6591]]}}, "values": {"formation_energy_eV_per_atom": -1.126, "energy_above_hull_meV_per_atom": 99, "band_gap_eV": 0.0, "states_at_fermi_level_per_eV_per_atom": 0.22, "unenhanced_sommerfeld_coefficient_mJ_per_K2_per_mol_of_atoms": 0.52, "density_g_per_cm3": 8.65, "volume_Å3_per_atom": 12.71, "magnetic_order": "ferrimagnetic", "kind_of_order_is_decided_in_this_method": false, "net_moment_μB_per_formula_unit": 3.24, "dimensions_of_bonding": 3, "is_polar": false, "nearest_neighbours_Å": {"Ir–O": 1.91, "Fe–O": 1.98, "Bi–O": 2.16}, "neighbours": {"Bi": "6 O (2 at 2.16, 2 at 2.19 and 2 at 2.23 Å) [BiO₆ octahedron, angles 81 to 99°]", "Fe": "6 O (2 at 1.98 and 4 at 2.09 Å) [FeO₆ octahedron, angles 71 to 109°]", "Ir": "6 O (2 at 1.91 and 4 at 2.02 Å) [IrO₆ octahedron, angles 73 to 107°]", "O1": "1 Fe at 1.98 Å and 2 Bi at 2.16 Å", "O2": "1 Ir at 1.91 Å and 2 Bi at 2.23 Å", "O3": "1 Ir at 2.02 Å, 1 Fe at 2.09 Å and 1 Bi at 2.19 Å"}, "shortest_distances_of_other_pairs_Å": {"Bi–Bi": 3.29, "Fe–Ir": 3.32, "Bi–Fe": 3.75, "Bi–Ir": 3.77}, "lowest_mixture_of_other_formulas": [{"formula": "BiO2", "space_group": "C2/c", "share_of_atoms": 0.5, "formation_energy_eV_per_atom": -1.199, "structure_is_from": "the Materials Project"}, {"formula": "FeIr2O6", "space_group": "P4_2/mnm", "share_of_atoms": 0.375, "formation_energy_eV_per_atom": -1.194, "structure_is_from": "our own calculations"}, {"formula": "Fe2O3", "space_group": "R-3c", "share_of_atoms": 0.104, "formation_energy_eV_per_atom": -1.703, "structure_is_from": "the Materials Project"}, {"formula": "O2", "share_of_atoms": 0.021}], "energy_above_that_mixture_meV_per_atom": 99}, "notes_on_the_results": {"notes": ["Without spin–orbit coupling, the formation energy of a compound of Pb or Bi is probably too low.", "The crystal's relaxation began in space group P2/m with 12 atoms in the primitive cell, and ended within 0.03 Å of the higher symmetry of space group Cmmm.", "Through its 6 O, Bi shares edges with 2 Bi, and corners with 4 Fe and 4 Ir. Through its 6 O, Fe shares edges with 2 Ir, and corners with 8 Bi. Through its 6 O, Ir shares edges with 2 Fe, and corners with 8 Bi.", "The magnetic order is undecided, since the lowest states are too close to rank with confidence.", "Occupations of the d shells' natural orbitals, out of 1 for each spin, with U = 2.5 eV on Fe: Fe, majority 1.00, 0.99 × 3, 0.97 and minority 0.29, 0.23, 0.10, 0.09, 0.06.", "The electrons with a U may settle in several states, and this is the lowest that a search found in this cell.", "Its bands and formation energy have no values with spin–orbit coupling, since the run with it ended with other moments than the run without, which may or may not be the coupling's doing. Those runs have no gap, with the coupling or without it.", "The crystal comes out as a metal with its U, which suits insulators: a U favours moments, and an order of charges or orbitals that would open a gap can be missed."]}, "run_times": {"relaxation_and_ground_state": ["The learned potential PET-OMat, first guess at the structure, which DFT may not use (12 atoms): 8 s on 4 vCPUs (AMD EPYC).", "r²SCAN+U single point, 12 runs (12 atoms): from 11 s (36 k-points, spin-polarised, light settings) to 26 s (144 k-points, spin-polarised, light settings) on 4 vCPUs (AMD EPYC), summing to 3.6 min.", "r²SCAN+U single point, 8 runs (spin-polarised, light settings): from 10 s (24 atoms, 72 k-points) to 20 s (48 atoms, 36 k-points) on 16 vCPUs (AMD EPYC), summing to 1.8 min.", "r²SCAN+U search for the lowest filling of the orbitals, 2 runs (12 atoms, 3×3×3 k-mesh, spin-polarised, light settings): 12 to 18 s each on 4 vCPUs (AMD EPYC).", "r²SCAN+U relaxation, 6 runs (spin-polarised): from 32 s (12 atoms, 576 k-points, 3 steps) to 84 s (24 atoms, 128 k-points, 7 steps) on 16 vCPUs (AMD EPYC), summing to 5.2 min.", "r²SCAN+U single point with band energies (12 atoms, 576 k-points, bands at 423 k-points, spin-polarised): 68 s on 16 vCPUs (AMD EPYC).", "r²SCAN+U single point with density of states (12 atoms, 108 k-points, 864-point k-mesh for the density of states, spin-polarised): 19 s on 16 vCPUs (Intel Xeon).", "r²SCAN+U+SOC single point with density of states (12 atoms, 108 k-points, 864-point k-mesh for the density of states): 2.8 min on 16 vCPUs (AMD EPYC).", "Together these used 3.3 vCPU-hours."]}}